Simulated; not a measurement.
{"material": "amorphous SiO₂/largely crystalline HfO₂ with an oxide layer of 75% Ta and 25% Pm", "family": "dipole layers between amorphous silica and largely crystalline hafnia", "design": {"dopant": "Pm", "codopant": "Ta", "share": 75}, "added_cations_1e14_per_cm2": {"Pm": 1.81, "Ta": 5.44}, "method": "Learned potentials made this structure. NEP89 quenched the two films, and PET-MAD relaxed them, and then, with every mass set to 25 u, melted the middle of the stack at 5000 K, held it at 3200 K for 4.5 ps, cooled it to 1400 K in 9 ps and then to 100 K, and relaxed it. r²SCAN in our DFT code at 500 eV (PAW, Γ point, dipole correction) then relaxed it for up to 12 steps, towards 0.12 eV/Å. Atoms tagged 0 stayed where the potentials put them, and those tagged 2 moved as one body. The undoped stacks' and crystalline oxides' values were calculated beforehand in our DFT code, with the same PAW files. A threshold shift is the vacuum step of a blank, which is the same stack with a layer of HfO₂, less this stack's. The learned potential is poor for open 4f shells, so it melted La in place of Pm, and only the DFT relaxation tells the two apart. There Pm is trivalent, with its 4f electrons held in the core, so their levels are left out of the gap.", "check_against_measurements": "This method missed its check: for six elements, differences between mean shifts were 0.32 V off, where 0.25 was allowed and predicting no change gives 0.44. That supports a large change's direction, and not its size. The other quantities are unchecked. No measured shift was compared for Pm.", "limits": "There is no silicon channel, gate metal or fixed charge, and the layer was put at the interface by hand. The potentials have no explicit long-range electrostatics. PET-MAD's energies favour large dipoles more than r²SCAN's do, so it probably exaggerates differences between layers. The slab's free faces can set its gap. The melt's height is fixed by an assumed volume for each oxide, which the added thickness mostly repeats.", "note": "This is one small glass. Its step scatters from glass to glass by 0.6 to 1.2 V, depending on the layer, so only the mean of many is a prediction. A state's shares are as our DFT code divides it among the atoms, and another division would give other shares.", "caution": "Some of these results are doubtful; see the notes after them.", "zero_of_the_shifts": "The blank only adds HfO₂ to HfO₂, which should shift nothing, yet its vacuum step lies 0.26 ± 0.05 V from that of the stack with no layer, for an unknown cause. So the zero of these shifts is unsure by about that much, and those from the blank were mostly more negative than the measured ones. This layer's mean shift is negative from the blank and positive from the stack with no layer, so the calculation doesn't show which way it moves a threshold.", "threshold_shift_of_all_cells_V": {"mean": -0.23, "standard_error": 0.068, "cells": 128, "mean_from_the_stack_with_no_layer": 0.035}, "r2SCAN": {"vacuum_step_hafnia_less_silica_eV": -1.408, "slab_gap_eV": 3.977, "highest_filled_state_shares": {"O": 0.95, "Si": 0.03, "Hf": 0.01, "Ta": 0.01, "Pm": 0.0}, "lowest_empty_state_shares": {"O": 0.36, "Si": 0.0, "Hf": 0.12, "Ta": 0.49, "Pm": 0.02}, "threshold_shift_V": 0.069, "largest_force_left_eV_per_angstrom": 0.104, "dopants": {"Pm": {"effective_coordination_number": 6.21, "oxygen_bond_angstrom": 2.458, "share_of_its_oxygens_on_Si": 0.36, "share_of_its_oxygens_on_Hf": 0.55}, "Ta": {"effective_coordination_number": 4.7, "oxygen_bond_angstrom": 1.911, "share_of_its_oxygens_on_Si": 0.08, "share_of_its_oxygens_on_Hf": 0.73}}, "Si_O_Si_bridges": 45, "oxygens_on_one_Si": 6, "O_O_bonds": 0}, "structure_from_the_learned_potentials": {"cell_angstrom": [10.5, 10.5, 30.0], "elements": "O Si O O O O Si O O O Si O O O Si O O Si O Si O Si O O O Si O Si Si O Si Si O O O O Si O O O O O Si O O O O O Si Si Si Si O O O O O O O O Si O O Si Si Si O O Si O Si O Hf O O O Hf Hf Hf O O O Hf Hf O O O Hf Hf O O Hf O O O O Hf O O Hf Hf Hf O O O O O O Hf O Hf O O O O O Hf O Hf Hf O Hf O Hf O O O O O O Hf O Hf O O O O O Hf Hf O O O O O O O O O O O Ta O O O O O Ta O O Ta Ta Ta O Pm Ta Pm O O O", "tags": "10101111011001011011101010001011110111000010000100101010010000010110110022222221112212211212111112211222112221112121212121212121221122121211121111111111111111111111111111", "positions_angstrom": [[6.039, 4.568, 12.334], [9.276, 6.598, 8.913], [1.502, 9.642, 10.396], [2.996, 5.014, 5.196], [6.667, 2.347, 11.03], [8.108, 8.836, 12.834], [10.0, 6.161, 11.548], [4.056, 6.414, 12.307], [1.563, 6.036, 6.927], [0.644, 7.286, 11.536], [1.205, 8.805, 11.774], [9.256, 2.443, 7.481], [2.486, 1.594, 8.921], [8.781, 0.908, 13.386], [8.118, 1.306, 7.37], [8.393, 0.18, 10.951], [0.096, 4.695, 11.283], [5.619, 5.34, 8.467], [3.174, 0.729, 11.372], [2.659, 0.232, 9.92], [6.543, 0.904, 18.694], [3.418, 9.474, 7.45], [0.481, 9.949, 17.661], [8.483, 7.932, 8.395], [7.051, 6.867, 14.33], [4.455, 5.193, 5.899], [5.246, 6.572, 5.537], [1.819, 4.564, 6.264], [5.778, 2.962, 12.275], [4.248, 5.209, 7.557], [2.734, 2.121, 12.105], [0.251, 3.323, 10.379], [2.505, 8.53, 12.77], [6.307, 2.262, 13.597], [0.328, 7.123, 8.86], [6.584, 7.012, 11.783], [8.951, 10.175, 12.409], [1.472, 2.624, 11.176], [0.644, 3.569, 8.768], [4.739, 2.2, 7.613], [10.146, 8.079, 6.486], [4.772, 8.794, 6.875], [7.697, 7.289, 12.921], [6.522, 4.073, 7.948], [7.016, 1.912, 6.336], [3.622, 9.763, 9.053], [6.17, 6.789, 7.995], [2.155, 2.052, 13.626], [5.922, 2.996, 6.857], [5.887, 7.631, 6.622], [7.918, 1.607, 10.304], [8.675, 8.676, 6.969], [0.008, 9.651, 12.466], [8.685, 10.321, 7.018], [9.297, 2.552, 10.368], [0.257, 4.085, 6.161], [2.465, 3.141, 6.785], [8.848, 6.36, 10.426], [2.119, 8.528, 7.304], [7.323, 1.287, 8.784], [10.026, 3.853, 7.614], [3.101, 0.407, 6.717], [5.366, 3.873, 5.597], [5.438, 5.868, 11.607], [0.922, 7.451, 7.366], [5.89, 7.17, 15.406], [5.555, 5.898, 16.385], [9.201, 5.213, 8.014], [3.267, 7.24, 13.495], [5.267, 5.466, 10.034], [3.167, 1.871, 7.465], [7.318, 8.254, 6.132], [9.67, 2.48, 23.274], [8.315, 9.484, 24.735], [3.065, 5.979, 24.744], [8.315, 5.979, 24.736], [9.683, 5.978, 23.267], [7.014, 4.227, 24.373], [9.683, 9.481, 23.266], [9.305, 0.817, 19.297], [4.124, 4.395, 19.13], [4.224, 9.488, 21.15], [1.768, 7.729, 24.374], [7.02, 7.73, 24.366], [6.707, 2.504, 20.667], [8.257, 0.744, 22.784], [5.865, 2.482, 24.802], [7.994, 2.176, 14.687], [8.046, 7.767, 20.683], [3.007, 4.222, 22.793], [2.382, 8.808, 16.244], [1.76, 0.732, 24.381], [9.325, 2.565, 21.13], [0.372, 0.357, 15.075], [4.197, 6.049, 21.157], [9.34, 4.123, 19.09], [0.271, 9.761, 19.709], [0.613, 2.48, 24.804], [5.536, 4.227, 22.989], [0.158, 5.73, 19.346], [8.415, 7.606, 17.413], [4.431, 5.98, 23.272], [0.287, 4.227, 22.991], [5.875, 5.985, 24.794], [2.475, 9.387, 19.046], [9.402, 9.458, 21.152], [3.019, 7.732, 22.79], [5.535, 0.734, 22.99], [4.418, 2.481, 23.281], [6.96, 9.434, 20.701], [2.9, 4.395, 20.703], [1.584, 9.354, 21.186], [5.876, 9.478, 24.796], [7.498, 4.2, 14.934], [5.546, 7.731, 22.978], [6.707, 4.408, 18.925], [7.014, 0.732, 24.373], [3.862, 2.495, 21.03], [4.43, 9.481, 23.274], [5.517, 6.037, 19.477], [3.056, 2.483, 24.762], [7.997, 4.205, 20.69], [8.258, 4.221, 22.785], [7.799, 0.713, 20.66], [0.624, 5.983, 24.798], [6.86, 5.998, 21.023], [3.064, 9.483, 24.746], [0.834, 5.996, 17.481], [0.287, 0.734, 22.99], [3.006, 0.743, 22.795], [3.036, 7.898, 20.573], [1.229, 3.831, 19.766], [1.762, 4.227, 24.38], [8.307, 2.482, 24.753], [9.418, 5.893, 21.071], [0.297, 7.73, 22.981], [4.485, 7.587, 14.645], [8.27, 7.732, 22.78], [2.985, 0.53, 20.688], [5.314, 2.607, 19.051], [4.004, 7.218, 18.848], [0.623, 9.477, 24.797], [1.744, 6.255, 20.434], [9.81, 7.885, 15.813], [8.445, 5.655, 16.963], [2.191, 6.459, 14.421], [5.472, 3.093, 17.118], [4.14, 2.932, 12.074], [1.79, 4.028, 15.71], [1.185, 1.158, 19.953], [3.819, 1.106, 18.847], [0.571, 9.3, 15.982], [2.569, 1.182, 16.349], [7.072, 0.643, 15.644], [8.362, 9.597, 17.675], [7.034, 7.319, 18.888], [4.821, 9.841, 17.027], [1.24, 2.29, 15.321], [9.698, 7.704, 19.144], [10.032, 2.985, 14.756], [6.72, 10.27, 17.161], [3.128, 10.32, 17.463], [7.046, 4.167, 16.757], [8.139, 2.706, 16.835], [3.005, 6.072, 16.643], [10.398, 2.446, 19.114], [10.169, 5.297, 15.312], [0.405, 2.346, 17.381], [6.671, 8.28, 16.343], [9.098, 6.334, 12.92]]}, "structure_after_r2SCAN": {"cell_angstrom": [10.5, 10.5, 30.0], "elements": "O Si O O O O Si O O O Si O O O Si O O Si O Si O Si O O O Si O Si Si O Si Si O O O O Si O O O O O Si O O O O O Si Si Si Si O O O O O O O O Si O O Si Si Si O O Si O Si O Hf O O O Hf Hf Hf O O O Hf Hf O O O Hf Hf O O Hf O O O O Hf O O Hf Hf Hf O O O O O O Hf O Hf O O O O O Hf O Hf Hf O Hf O Hf O O O O O O Hf O Hf O O O O O Hf Hf O O O O O O O O O O O Ta O O O O O Ta O O Ta Ta Ta O Pm Ta Pm O O O", "tags": "10101111011001011011101010001011110111000010000100101010010000010110110022222221112212211212111112211222112221112121212121212121221122121211121111111111111111111111111111", "positions_angstrom": [[6.058, 4.601, 12.286], [9.276, 6.598, 8.913], [1.448, 9.685, 10.353], [2.996, 5.014, 5.196], [6.716, 2.372, 10.985], [8.073, 8.883, 12.801], [9.975, 6.17, 11.533], [4.058, 6.441, 12.286], [1.563, 6.036, 6.927], [0.622, 7.297, 11.503], [1.176, 8.822, 11.714], [9.256, 2.443, 7.481], [2.486, 1.594, 8.921], [8.788, 1.003, 13.214], [8.118, 1.306, 7.37], [8.436, 0.142, 10.851], [0.076, 4.706, 11.285], [5.619, 5.34, 8.467], [3.159, 0.735, 11.361], [2.653, 0.241, 9.907], [6.473, 1.097, 18.446], [3.418, 9.474, 7.45], [0.28, 9.994, 17.292], [8.483, 7.932, 8.395], [6.911, 6.881, 14.196], [4.455, 5.193, 5.899], [5.246, 6.572, 5.537], [1.819, 4.564, 6.264], [5.8, 2.993, 12.199], [4.248, 5.209, 7.557], [2.773, 2.181, 12.021], [0.25, 3.34, 10.369], [2.501, 8.58, 12.671], [6.303, 2.271, 13.514], [0.328, 7.123, 8.86], [6.583, 7.051, 11.678], [8.941, 10.196, 12.34], [1.5, 2.664, 11.113], [0.644, 3.569, 8.768], [4.739, 2.2, 7.613], [10.146, 8.079, 6.486], [4.772, 8.794, 6.875], [7.66, 7.332, 12.852], [6.522, 4.073, 7.948], [7.016, 1.912, 6.336], [3.622, 9.763, 9.053], [6.17, 6.789, 7.995], [2.215, 2.221, 13.533], [5.922, 2.996, 6.857], [5.887, 7.631, 6.622], [7.948, 1.602, 10.281], [8.675, 8.676, 6.969], [-0.004, 9.635, 12.483], [8.685, 10.321, 7.018], [9.316, 2.548, 10.355], [0.257, 4.085, 6.161], [2.465, 3.141, 6.785], [8.828, 6.357, 10.414], [2.119, 8.528, 7.304], [7.323, 1.287, 8.784], [10.026, 3.853, 7.614], [3.101, 0.407, 6.717], [5.366, 3.873, 5.597], [5.439, 5.896, 11.573], [0.922, 7.451, 7.366], [5.831, 7.29, 15.31], [5.518, 6.09, 16.381], [9.201, 5.213, 8.014], [3.225, 7.294, 13.419], [5.226, 5.466, 10.017], [3.167, 1.871, 7.465], [7.318, 8.254, 6.132], [9.532, 2.694, 22.94], [8.177, 9.698, 24.401], [2.926, 6.194, 24.41], [8.177, 6.193, 24.402], [9.545, 6.193, 22.933], [6.875, 4.441, 24.039], [9.544, 9.695, 22.932], [9.203, 1.053, 18.964], [3.998, 4.606, 18.732], [4.082, 9.684, 20.817], [1.63, 7.943, 24.04], [6.882, 7.944, 24.032], [6.612, 2.695, 20.394], [8.118, 0.958, 22.45], [5.727, 2.696, 24.468], [8.057, 2.316, 14.519], [7.929, 7.961, 20.341], [2.868, 4.436, 22.459], [2.344, 9.065, 15.901], [1.622, 0.946, 24.047], [9.241, 2.787, 20.805], [0.3, 0.664, 14.883], [4.107, 6.257, 20.802], [9.24, 4.341, 18.782], [0.128, 9.958, 19.342], [0.474, 2.694, 24.47], [5.397, 4.441, 22.655], [0.07, 5.925, 19.077], [8.439, 7.761, 17.088], [4.292, 6.194, 22.938], [0.149, 4.441, 22.657], [5.737, 6.199, 24.46], [2.342, 9.594, 18.694], [9.259, 9.691, 20.799], [2.881, 7.946, 22.456], [5.396, 0.948, 22.656], [4.28, 2.695, 22.947], [6.817, 9.608, 20.377], [2.821, 4.613, 20.363], [1.444, 9.529, 20.82], [5.738, 9.692, 24.462], [7.351, 4.271, 14.731], [5.407, 7.946, 22.644], [6.616, 4.579, 18.665], [6.875, 0.947, 24.039], [3.76, 2.717, 20.694], [4.292, 9.696, 22.94], [5.438, 6.244, 19.088], [2.918, 2.697, 24.428], [7.881, 4.41, 20.382], [8.119, 4.435, 22.451], [7.684, 0.878, 20.328], [0.485, 6.197, 24.464], [6.734, 6.215, 20.689], [2.926, 9.697, 24.412], [0.838, 6.199, 17.231], [0.148, 0.948, 22.656], [2.867, 0.958, 22.461], [2.906, 8.099, 20.238], [1.131, 4.031, 19.49], [1.624, 4.441, 24.046], [8.169, 2.696, 24.419], [9.302, 6.095, 20.764], [0.159, 7.945, 22.647], [4.382, 7.641, 14.61], [8.132, 7.946, 22.446], [2.854, 0.731, 20.36], [5.221, 2.781, 18.778], [3.855, 7.396, 18.485], [0.484, 9.691, 24.463], [1.65, 6.44, 20.157], [9.78, 8.048, 15.47], [8.484, 5.812, 16.646], [2.09, 6.553, 14.311], [5.475, 3.224, 16.855], [4.182, 2.968, 11.911], [1.86, 4.229, 15.595], [1.07, 1.342, 19.628], [3.776, 1.26, 18.568], [0.534, 9.5, 15.588], [2.567, 1.371, 16.129], [7.238, 0.735, 15.469], [8.249, 9.688, 17.644], [6.999, 7.448, 18.537], [4.828, 9.963, 16.767], [1.231, 2.511, 15.175], [9.649, 7.847, 18.852], [10.058, 3.284, 14.544], [6.705, 10.416, 16.96], [3.13, 10.461, 17.158], [7.064, 4.296, 16.542], [8.182, 2.856, 16.643], [3.014, 6.116, 16.5], [10.293, 2.659, 18.833], [10.354, 5.551, 15.152], [0.39, 2.544, 17.116], [6.685, 8.454, 16.077], [9.072, 6.383, 12.9]]}, "notes_on_the_results": {"known_limit": "Where our DFT code holds a lanthanide's 4f shell in the core, it uses pslibrary's PAW files with an added f projector. That projector was set by agreement with VASP, so a repeat in VASP isn't wholly independent. "}, "run_times": ["melt and quench of 2 cells with the learned potential PET-MAD, 64 runs (170 atoms): 2,063 to 6,745 s each on 4 vCPUs (AMD EPYC, Intel Xeon).", "r²SCAN relaxation in our DFT code, 128 runs (170 atoms): 132 to 729 s each on 16 vCPUs (AMD EPYC, Intel Xeon).", "HSE06 single point in our DFT code, 4 runs (170 atoms): 686 to 1,830 s each on 16 vCPUs (AMD EPYC, Intel Xeon)."]}